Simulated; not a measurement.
{"formula": "Tl3SbS3", "space_group": "R3m", "property": "infrared spectrum", "method": {"name": "r²SCAN+rVV10, from the harmonic vibrations at Γ and the Born charges, with the response to a field in r²SCAN", "program": "dft", "known_error": "In our tests of r²SCAN on 200 measured infrared and Raman lines of 41 crystals, half of the frequencies were within 1.6% and nine in ten within 7%, soft ones worst, but no intensity was compared with a measurement."}, "notes": ["By symmetry, the optical modes are 4A1 + 6E, seen in both Raman and infrared spectra; and 2A2, seen in neither.", "Only a few kinds of bond are examined in naming a mode's motion, so it may also stretch others.", "The lines are at their harmonic, transverse frequencies. Stability away from Γ wasn't calculated. Intensities are areas, averaged over directions and for a mole of the formula as it's written. A relative one has the largest as 100, and is null where symmetry forbids the line. Brackets give the direction of the field that is absorbed. Only the main shares of the kinetic energy are given.", "The values leave out spin–orbit coupling.", "The remaining notes are on the crystal's structure and ground state.", "The gap in r²SCAN+rVV10 is typically 20 to 30% too narrow, by our tests.", "With spin–orbit coupling a gap in r²SCAN+rVV10 is usually too narrow, so it needn't be nearer the real one than the gap without."], "values": {"infrared_active_lines": 10, "strongest_line_cm-1": 168, "its_intensity_km_per_mol": 1205, "total_intensity_km_per_mol": 2908, "highest_polar_longitudinal_frequency_cm-1": 332, "lines": [{"frequency_cm-1": 34, "symmetry": "E (⊥ c)", "relative_intensity": 0, "raman_active": true, "kinetic_energy": "Tl 89%"}, {"frequency_cm-1": 39, "symmetry": "A2", "relative_intensity": null, "raman_active": false, "kinetic_energy": "Tl 96%"}, {"frequency_cm-1": 47, "symmetry": "E (⊥ c)", "relative_intensity": 2, "raman_active": true, "kinetic_energy": "Tl 86%"}, {"frequency_cm-1": 53, "symmetry": "A1 (∥ c)", "relative_intensity": 2, "raman_active": true, "kinetic_energy": "Tl 79%"}, {"frequency_cm-1": 70, "symmetry": "E (⊥ c)", "relative_intensity": 14, "raman_active": true, "kinetic_energy": "Sb 45%, Tl 39%, S 16%", "motion": "shifts SbS₃ groups"}, {"frequency_cm-1": 86, "symmetry": "A1 (∥ c)", "relative_intensity": 9, "raman_active": true, "kinetic_energy": "Tl 46%, Sb 40%"}, {"frequency_cm-1": 121, "symmetry": "E (⊥ c)", "relative_intensity": 7, "raman_active": true, "kinetic_energy": "S 87%", "motion": "turns SbS₃ groups"}, {"frequency_cm-1": 121, "symmetry": "A2", "relative_intensity": null, "raman_active": false, "kinetic_energy": "S 96%", "motion": "turns SbS₃ groups"}, {"frequency_cm-1": 168, "symmetry": "E (⊥ c)", "relative_intensity": 100, "raman_active": true, "kinetic_energy": "S 89%", "motion": "bends SbS₃ groups"}, {"frequency_cm-1": 177, "symmetry": "A1 (∥ c)", "relative_intensity": 26, "raman_active": true, "kinetic_energy": "S 81%, Sb 18%", "motion": "bends SbS₃ groups"}, {"frequency_cm-1": 289, "symmetry": "E (⊥ c)", "relative_intensity": 66, "raman_active": true, "kinetic_energy": "S 82%, Sb 18%", "motion": "stretches Sb–S antisymmetrically"}, {"frequency_cm-1": 322, "symmetry": "A1 (∥ c)", "relative_intensity": 14, "raman_active": true, "kinetic_energy": "S 86%", "motion": "stretches Sb–S symmetrically"}]}, "structure": {"cell": {"a": 9.525, "c": 7.39}, "sites": [["Tl", "9b", 0.128, 0.872, 0], ["Sb", "3a", 0, 0, 0.5694], ["S", "9b", 0.13, 0.87, 0.411]], "relaxed_in": "r²SCAN+rVV10", "starting_structure": "a calculated one from the Materials Project"}, "measured": ["The measured highest infrared-active phonon that isn't an LO mode is 326 cm⁻¹, at liquid-nitrogen temperature, by infrared spectroscopy, on a powder in CsI pellets (Soptrajanov et al., Neues Jahrbuch für Mineralogie, Abhandlungen, 1993).", "A measured frequency includes anharmonicity, which a harmonic one leaves out, and a mode that the measurement doesn't see can lie higher."], "ground_state": {"method": "r²SCAN+rVV10", "program": "dft", "energy_above_hull_meV_per_atom": 0, "magnetic_order": "none"}, "notes_on_the_results": {"notes": ["The Born charges, as means over directions and each element's atoms, are 2.05 for Tl, 2.64 for Sb and −2.93 for S. A line's dipole needn't follow from the mean Born charges, since their principal values run from 1.53 to 2.63 for Tl, from 1.20 to 3.35 for Sb and from −3.44 to −1.92 for S."]}, "run_times": {"this_property": ["r²SCAN+rVV10 finite-difference Γ-point phonons with their ground state (7 atoms, 100 k-points): 27 s on 16 vCPUs (AMD EPYC).", "r²SCAN DFPT permittivity and Born charges with their ground state (7 atoms, 100 k-points, further k-points of its own for the field's response): 13 s on 16 vCPUs (AMD EPYC).", "Together these used 11 vCPU-minutes."]}}